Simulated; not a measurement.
{"formula": "TaSiAs", "space_group": "P4/nmm", "property": "relaxed structure and formation energy", "method": {"name": "r²SCAN", "program": "dft", "known_error": "On compounds other than oxides and halides in our tests, it missed measured formation enthalpies by 0.06 eV per atom and volumes by 1.6% on average. Its competing phases and elements may have used one too. Put on one zero, their energies agreed within 0.13 meV per atom in nine of ten, but about one magnetic run in fifty ended in another state."}, "notes": ["A learned potential took the relaxation's first steps, and DFT finished it. No distortion of lower symmetry was looked for, except any that an order of spins or orbitals brings, so the crystal may be unstable against one.", "The values with spin–orbit coupling rest on a further run, with no atom moved. All the others leave it out.", "The hull is built from a list of measured and predicted phases of these elements, in the same method. Most of those were relaxed by a learned potential and then loosely by DFT, which in a few left the potential's cell as it was.", "In our tests the cohesive energies of 22 transition metals missed by 0.4 eV per atom on average, and a compound carries its elements' errors in proportion.", "The states at the Fermi level are averaged over about 0.1 eV.", "The formation energy is relative to bcc Ta, diamond Si and black As (not its usual form).", "Our list of phases has no other structure of this formula, so none was compared."], "structure": {"origin_choice": 2, "cell": {"a": 3.502, "c": 7.869}, "sites": [["Ta", "2c", 0.25, 0.25, 0.2546], ["Si", "2a", 0.75, 0.25, 0], ["As", "2c", 0.25, 0.25, 0.6126]], "relaxed_in": "r²SCAN", "before_relaxation": {"source": "a measured one from the Crystallography Open Database", "space_group": "P4/nmm", "origin_choice": 2, "cell": {"a": 3.499, "c": 7.857}, "sites": [["Ta", "2c", 0.25, 0.25, 0.256], ["Si", "2a", 0.75, 0.25, 0], ["As", "2c", 0.25, 0.25, 0.609]]}}, "values": {"formation_energy_eV_per_atom": -0.547, "energy_above_hull_meV_per_atom": 0, "cohesive_energy_eV_per_atom": 5.71, "band_gap_eV": 0.0, "states_at_fermi_level_per_eV_per_atom": 0.24, "unenhanced_sommerfeld_coefficient_mJ_per_K2_per_mol_of_atoms": 0.57, "density_g_per_cm3": 9.77, "volume_Å3_per_atom": 16.08, "magnetic_order": "none", "formation_energy_with_spin_orbit_eV_per_atom": -0.543, "band_gap_with_spin_orbit_eV": 0.0, "states_at_fermi_level_with_spin_orbit_per_eV_per_atom": 0.23, "dimensions_of_bonding": 3, "is_polar": false, "nearest_neighbours_Å": {"Si–Si": 2.48, "Ta–Si": 2.66, "Ta–As": 2.69}, "neighbours": {"Ta": "4 Si at 2.66 Å, 5 As (4 at 2.69 and 1 at 2.82 Å) and 4 Ta at 3.50 Å", "Si": "4 Si at 2.48 Å and 4 Ta at 2.66 Å", "As": "5 Ta (4 at 2.69 and 1 at 2.82 Å) and 4 As at 3.05 Å"}, "lowest_mixture_of_other_formulas": [{"formula": "TaAs2", "space_group": "C2/m", "share_of_atoms": 0.5, "formation_energy_eV_per_atom": -0.537, "structure_is_from": "the Materials Project"}, {"formula": "TaSi2", "space_group": "P6_422", "share_of_atoms": 0.5, "formation_energy_eV_per_atom": -0.46, "structure_is_from": "the Materials Project"}], "energy_above_that_mixture_meV_per_atom": -48}, "measured": ["Measured at an unlisted temperature: a = 3.499 Å and c = 7.857 Å (Zeitschrift für Kristallographie 171, 23, 1985; COD 9008349). The relaxed volume is 0.3% larger. In the measured cell, the relaxed fractional coordinates put every atom within 0.03 Å of its measured place.", "Measured: volume 16.03 Å³/atom (diffraction)."], "notes_on_the_results": {"notes": ["Through its 5 As, Ta shares edges with 8 Ta, and corners with 4 Ta (Ta–As–Ta 134°). That count leaves out Si.", "The relaxed crystal is itself among the listed phases, one from the Materials Project, and the Materials Project or the COD lists a sample in its space group.", "No lower state came from starting with parallel spins.", "It has no gap, as the valence and conduction bands overlap, by at least 0.61 eV.", "With spin–orbit coupling it has no gap, as the valence and conduction bands overlap by at least 0.73 eV. Without it there is none, as they overlap by at least 0.61 eV. The two overlaps come from different k-points, so a change in them needn't all be the coupling's."]}, "run_times": {"relaxation_and_ground_state": ["r²SCAN single point, 5 runs (6 atoms): from 8 s (294 k-points, spin-polarised, light settings) to 14 s (100 k-points, spin-polarised) on 4 vCPUs, summing to 48 s.", "r²SCAN relaxation (6 atoms, 384 k-points, 5 steps): 11 s on 4 vCPUs (Intel Xeon 6975P-C).", "r²SCAN single point with band energies, 4 runs (6 atoms, 486 k-points): from 7 s (bands at 37 k-points) to 16 s (bands at 680 k-points) on 4 vCPUs, summing to 40 s.", "r²SCAN single point with density of states (6 atoms, 216 k-points, 1,728-point k-mesh for the density of states): 8 s on 4 vCPUs (Intel Xeon 6975P-C).", "r²SCAN+SOC single point with density of states (6 atoms, 216 k-points, 1,728-point k-mesh for the density of states): 19 s on 4 vCPUs (AMD EPYC 9R45).", "r²SCAN+SOC single point with band energies (6 atoms, 216 k-points, bands at 13 k-points): 8 s on 4 vCPUs (AMD EPYC 9R45).", "Together these used 8.9 vCPU-minutes."]}}